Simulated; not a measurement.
{"formula": "Ca2Fe2O5", "space_group": "Pnma", "property": "the elastic constants, and the bulk, shear and Young's moduli", "method": {"name": "small strains, starting from the crystal as relaxed in r²SCAN", "program": "our DFT code", "run_in": "r²SCAN", "as_run": ["Our DFT code strained the relaxed crystal, in r²SCAN."], "in_general": "The cell is strained slightly along each independent direction, its atoms are relaxed, and the elastic constants are read from the stresses, in the ground state's own method and magnetic order. The moduli are Hill's means for a dense polycrystal at 0 K. They say how a perfect crystal gives at first, and nothing of when it yields or breaks. Our DFT code, VASP or ABINIT gives the forces and stresses, and our own scripts fit the constants to them. Outside our DFT code they also relax the atoms, and they correct VASP's stress for its cutoff."}, "notes": ["Our DFT code strained the relaxed crystal, in r²SCAN."], "values": {"bulk_modulus_in_GPa": 138, "shear_modulus_in_GPa": 59, "Young's_modulus_in_GPa": 154}, "structure": {"cell": {"a": 5.425, "b": 14.684, "c": 5.574}, "sites": [["Ca", "8d", 0.0258, 0.1084, 0.4788], ["Fe", "4a", 0, 0, 0], ["Fe", "4c", 0.0538, 0.25, 0.936], ["O", "4c", 0.3987, 0.25, 0.8712], ["O", "8d", 0.0275, 0.6405, 0.925], ["O", "8d", 0.2307, 0.5173, 0.269]], "relaxed_in": "r²SCAN", "starting_structure": "a measured one from the Crystallography Open Database"}, "notes_on_the_results": {"notes": ["Elastic constants in GPa (atoms relaxed under strains of about 1%, x along a and y in the plane of a and b): C₁₁ = 209, C₁₂ = 95.1, C₁₃ = 96.1, C₂₂ = 206, C₂₃ = 109, C₃₃ = 225, C₄₄ = 67.4, C₅₅ = 50.2, C₆₆ = 64.1.", "A polycrystal, by Hill's mean: bulk modulus 138 GPa, shear modulus 58.6 GPa, Young's modulus 154 GPa, Poisson's ratio 0.31."]}, "run_times": {"this_calculation": ["Our DFT code, r²SCAN relaxation in a fixed cell for the elastic constants, 7 runs (36 atoms, 50 k-points, spin-polarised): from 2.3 min (4 steps) to 9.1 min (5 steps) on 16 vCPUs, summing to 26 min."]}}